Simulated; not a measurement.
{"formula": "BiZn2O2(PO4)", "space_group": "Pnma", "property": "Bader charges", "method": {"name": "r²SCAN, with Bader's analysis of the density", "program": "our DFT code", "known_error": "In our tests on over 100 crystals, our DFT code's and VASP's mean charges of an element differed by 0.01 e in the median, and by about 0.3 e at most, in perchlorates, where our DFT code's match a calculation with all the electrons."}, "notes": ["Sites are numbered by element in the order of the structure's list, and are given only where an element's atoms differ by 0.05 e or more.", "A Bader charge is not an oxidation state: in a salt it's usually smaller, and in an alloy it also counts how the atoms share the space.", "Our own script averages the atoms' charges, and gives any maximum of the density on a bond between two like atoms of a non-metal or metalloid to those atoms.", "The values leave out spin–orbit coupling.", "The remaining notes are on the crystal's structure and ground state.", "With spin–orbit coupling a gap in r²SCAN is usually too narrow, so it needn't be nearer the real one than the gap without."], "caution": "The crystal's structure or ground state is in some doubt; see the notes after the results.", "values": {"mean_charges_e": {"Bi": 1.93, "Zn": 1.41, "P": 3.87, "O": -1.44}, "charges_of_unlike_sites_e": {"O1": -1.54, "O2": -1.56, "O3": -1.25, "O4": -1.52}, "mean_basin_volumes_Å3": {"Bi": 19.6, "Zn": 9.7, "P": 2.8, "O": 13.5}}, "structure": {"cell": {"a": 11.909, "b": 5.282, "c": 7.805}, "sites": [["Bi", "4c", 0.0994, 0.25, 0.0137], ["Zn", "4c", 0.3983, 0.25, 0.1938], ["Zn", "4c", 0.4083, 0.25, 0.7996], ["P", "4c", 0.1984, 0.25, 0.4744], ["O", "4c", 0.2449, 0.25, 0.2907], ["O", "4c", 0.293, 0.25, 0.6062], ["O", "8d", 0.0057, 0.5027, 0.8277], ["O", "8d", 0.1259, 0.0067, 0.494]], "relaxed_in": "r²SCAN", "starting_structure": "a calculated one from the Materials Project"}, "ground_state": {"method": "r²SCAN", "program": "our DFT code", "energy_above_hull_meV_per_atom": 11, "magnetic_order": "none"}, "notes_on_the_results": {"notes": ["The remaining notes are on the crystal's structure and ground state.", "The ground state's band edges weren't searched for again with spin–orbit coupling, so its gap with that may be too wide.", "Without spin–orbit coupling, a wide gap in r²SCAN of an oxide of Bi is typically within about 10% of the measured edge of absorption."]}, "run_times": {"this_property": ["Our DFT code, r²SCAN single point with Bader charges (40 atoms, 96 k-points): 21 s on 16 vCPUs (AMD EPYC)."]}}